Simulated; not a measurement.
{"series": "Core levels after adsorption of AlMe3 on bare oxides", "what_changes": "the oxide", "about": "These values are gathered from the members' own records, and the series may have further members that aren't given here. A pair of members is compared in the methods that have both. The methods disagree on it if two put it in opposite orders, each by more than any stated margin, and it's otherwise too close to tell if one is within that margin. Signs are counted likewise. A percentage is null where the mean size is within the margin. Agreement between methods doesn't show that they're right.", "quantities": [{"quantity": "Al 2p3/2 binding energy from the clean face's vacuum level, in eV", "methods_and_checks": ["Plane-wave PAW DFT in VASP 6.6.1, as the difference of total energies with and without a core hole, corrected on a surface for the hole's periodic images. Each functional takes the same structure, which r²SCAN+rVV10 in our DFT code relaxed, mostly from a learned potential's proposal. Each element's binding energies are tied to one measured line, so the functionals' agreement on their size shows little, and it's their changes between members that test them. The runs have a frozen core, and on our test molecules r²SCAN's 2p shifts of Al, Si, P and S were on average 6 to 7% larger than all-electron PySCF's, by up to 0.6 eV, and some metals' were off by as large a share or more. A small shift whose initial- and final-state parts nearly cancel can be off by a larger one. A member with unlike atoms of an element gives the sort that its note names. Unless the quantity names an element, that atom can be of another element from one member to the next, as the one that binds comes first. Outside metals each face has its own zero, its vacuum level, so a change of binding energy between faces includes that of their potentials, and spectra wouldn't show it as it stands. Members can differ in their site and coverage, and their own records have the known errors."], "members": [{"member": "bare MgO(100)", "note": "2p3/2 of Al in AlMe3, bonded to 3 C, and to O of the surface; its sort is unchecked against measurements", "r²SCAN": 76.88, "HSE06": 76.75, "PBEsol": 76.81}, {"member": "bare α-Al₂O₃(0001)", "note": "2p3/2 of Al in AlMe3, bonded to 3 C, and to 3 O of the surface; its sort is unchecked against measurements", "r²SCAN": 79.88, "HSE06": 79.82, "PBEsol": 79.63}, {"member": "bare anatase TiO₂(101)", "note": "2p3/2 of Al in AlMe3, bonded to 3 C, and to O of the surface; its sort is unchecked against measurements", "r²SCAN": 77.78, "HSE06": 77.75, "PBEsol": 77.69}, {"member": "bare monoclinic HfO₂(-111)", "note": "2p3/2 of Al in AlMe3, bonded to 3 C, and to O of the surface; its sort is unchecked against measurements", "r²SCAN": 77.51, "HSE06": 77.44, "PBEsol": 77.43}], "agreement": {"margin": 0.1, "all methods": {"on_each_member's_sign": {"agree": 4, "disagree": 0}, "on_each_pair's_order": {"agree": 6, "disagree": 0}}, "HSE06 against r²SCAN": {"on_each_member's_sign": {"agree": 4, "disagree": 0}, "on_each_pair's_order": {"agree": 6, "disagree": 0}, "mean_difference": -0.0725, "mean_absolute_difference_as_percent_of_the_mean_size": 0.1, "mean_absolute_difference_in_changes_between_members_as_percent_of_their_mean_size": 3.3}, "PBEsol against r²SCAN": {"on_each_member's_sign": {"agree": 4, "disagree": 0}, "on_each_pair's_order": {"agree": 6, "disagree": 0}, "mean_difference": -0.122, "mean_absolute_difference_as_percent_of_the_mean_size": 0.2, "mean_absolute_difference_in_changes_between_members_as_percent_of_their_mean_size": 5.9}}}, {"quantity": "shift from free AlMe3's Al bonded to 3 C, in eV", "methods_and_checks": ["Plane-wave PAW DFT in VASP 6.6.1, as the difference of total energies with and without a core hole, corrected on a surface for the hole's periodic images. Each functional takes the same structure, which r²SCAN+rVV10 in our DFT code relaxed, mostly from a learned potential's proposal. Each element's binding energies are tied to one measured line, so the functionals' agreement on their size shows little, and it's their changes between members that test them. The runs have a frozen core, and on our test molecules r²SCAN's 2p shifts of Al, Si, P and S were on average 6 to 7% larger than all-electron PySCF's, by up to 0.6 eV, and some metals' were off by as large a share or more. A small shift whose initial- and final-state parts nearly cancel can be off by a larger one. A member with unlike atoms of an element gives the sort that its note names. Unless the quantity names an element, that atom can be of another element from one member to the next, as the one that binds comes first. Outside metals each face has its own zero, its vacuum level, so a change of binding energy between faces includes that of their potentials, and spectra wouldn't show it as it stands. Members can differ in their site and coverage, and their own records have the known errors."], "members": [{"member": "bare MgO(100)", "note": "2p3/2 of Al in AlMe3, bonded to 3 C, and to O of the surface; counted from free AlMe3's Al bonded to 3 C; its sort is unchecked against measurements", "r²SCAN": -2.46, "HSE06": -2.55, "PBEsol": -2.51}, {"member": "bare α-Al₂O₃(0001)", "note": "2p3/2 of Al in AlMe3, bonded to 3 C, and to 3 O of the surface; counted from free AlMe3's Al bonded to 3 C; its sort is unchecked against measurements", "r²SCAN": 0.54, "HSE06": 0.52, "PBEsol": 0.31}, {"member": "bare anatase TiO₂(101)", "note": "2p3/2 of Al in AlMe3, bonded to 3 C, and to O of the surface; counted from free AlMe3's Al bonded to 3 C; its sort is unchecked against measurements", "r²SCAN": -1.56, "HSE06": -1.55, "PBEsol": -1.63}, {"member": "bare monoclinic HfO₂(-111)", "note": "2p3/2 of Al in AlMe3, bonded to 3 C, and to O of the surface; counted from free AlMe3's Al bonded to 3 C; its sort is unchecked against measurements", "r²SCAN": -1.83, "HSE06": -1.86, "PBEsol": -1.89}], "agreement": {"margin": 0.1, "all methods": {"on_each_member's_sign": {"agree": 4, "disagree": 0}, "on_each_pair's_order": {"agree": 6, "disagree": 0}}, "HSE06 against r²SCAN": {"on_each_member's_sign": {"agree": 4, "disagree": 0}, "on_each_pair's_order": {"agree": 6, "disagree": 0}, "mean_difference": -0.0325, "mean_absolute_difference_as_percent_of_the_mean_size": 2.3, "mean_absolute_difference_in_changes_between_members_as_percent_of_their_mean_size": 3.3}, "PBEsol against r²SCAN": {"on_each_member's_sign": {"agree": 4, "disagree": 0}, "on_each_pair's_order": {"agree": 6, "disagree": 0}, "mean_difference": -0.102, "mean_absolute_difference_as_percent_of_the_mean_size": 6.4, "mean_absolute_difference_in_changes_between_members_as_percent_of_their_mean_size": 5.9}}}, {"quantity": "C 1s binding energy from the clean face's vacuum level, in eV", "methods_and_checks": ["Plane-wave PAW DFT in VASP 6.6.1, as the difference of total energies with and without a core hole, corrected on a surface for the hole's periodic images. Each functional takes the same structure, which r²SCAN+rVV10 in our DFT code relaxed, mostly from a learned potential's proposal. Each element's binding energies are tied to one measured line, so the functionals' agreement on their size shows little, and it's their changes between members that test them. The runs have a frozen core, and on our test molecules r²SCAN's 2p shifts of Al, Si, P and S were on average 6 to 7% larger than all-electron PySCF's, by up to 0.6 eV, and some metals' were off by as large a share or more. A small shift whose initial- and final-state parts nearly cancel can be off by a larger one. A member with unlike atoms of an element gives the sort that its note names. Unless the quantity names an element, that atom can be of another element from one member to the next, as the one that binds comes first. Outside metals each face has its own zero, its vacuum level, so a change of binding energy between faces includes that of their potentials, and spectra wouldn't show it as it stands. Members can differ in their site and coverage, and their own records have the known errors."], "members": [{"member": "bare MgO(100)", "note": "1s of C in AlMe3, bonded to 3 H and Al, and to Mg of the surface; its sort is unchecked against measurements", "r²SCAN": 287.76, "HSE06": 287.74, "PBEsol": 287.85}, {"member": "bare α-Al₂O₃(0001)", "note": "1s of C in AlMe3, bonded to 3 H and Al, and to Al of the surface; its sort is unchecked against measurements", "r²SCAN": 289.58, "HSE06": 289.6, "PBEsol": 289.66}, {"member": "bare anatase TiO₂(101)", "note": "1s of C in AlMe3, bonded to 3 H and Al, and to Ti of the surface; its sort is unchecked against measurements", "r²SCAN": 288.61, "HSE06": 288.7, "PBEsol": 288.68}, {"member": "bare monoclinic HfO₂(-111)", "note": "1s of C in AlMe3, bonded to 3 H and Al, and to Hf of the surface; its sort is unchecked against measurements", "r²SCAN": 288.63, "HSE06": 288.66, "PBEsol": 288.71}], "agreement": {"margin": 0.1, "all methods": {"on_each_member's_sign": {"agree": 4, "disagree": 0}, "on_each_pair's_order": {"agree": 5, "disagree": 0, "too_close_to_tell": 1}}, "HSE06 against r²SCAN": {"on_each_member's_sign": {"agree": 4, "disagree": 0}, "on_each_pair's_order": {"agree": 5, "disagree": 0, "too_close_to_tell": 1}, "mean_difference": 0.03, "mean_absolute_difference_as_percent_of_the_mean_size": 0.0, "mean_absolute_difference_in_changes_between_members_as_percent_of_their_mean_size": 6.2}, "PBEsol against r²SCAN": {"on_each_member's_sign": {"agree": 4, "disagree": 0}, "on_each_pair's_order": {"agree": 5, "disagree": 0, "too_close_to_tell": 1}, "mean_difference": 0.08, "mean_absolute_difference_as_percent_of_the_mean_size": 0.0, "mean_absolute_difference_in_changes_between_members_as_percent_of_their_mean_size": 1.1}}}, {"quantity": "shift from free AlMe3's C bonded to 3 H and Al, in eV", "methods_and_checks": ["Plane-wave PAW DFT in VASP 6.6.1, as the difference of total energies with and without a core hole, corrected on a surface for the hole's periodic images. Each functional takes the same structure, which r²SCAN+rVV10 in our DFT code relaxed, mostly from a learned potential's proposal. Each element's binding energies are tied to one measured line, so the functionals' agreement on their size shows little, and it's their changes between members that test them. The runs have a frozen core, and on our test molecules r²SCAN's 2p shifts of Al, Si, P and S were on average 6 to 7% larger than all-electron PySCF's, by up to 0.6 eV, and some metals' were off by as large a share or more. A small shift whose initial- and final-state parts nearly cancel can be off by a larger one. A member with unlike atoms of an element gives the sort that its note names. Unless the quantity names an element, that atom can be of another element from one member to the next, as the one that binds comes first. Outside metals each face has its own zero, its vacuum level, so a change of binding energy between faces includes that of their potentials, and spectra wouldn't show it as it stands. Members can differ in their site and coverage, and their own records have the known errors."], "members": [{"member": "bare MgO(100)", "note": "1s of C in AlMe3, bonded to 3 H and Al, and to Mg of the surface; counted from free AlMe3's C bonded to 3 H and Al; its sort is unchecked against measurements", "r²SCAN": -1.69, "HSE06": -1.74, "PBEsol": -1.69}, {"member": "bare α-Al₂O₃(0001)", "note": "1s of C in AlMe3, bonded to 3 H and Al, and to Al of the surface; counted from free AlMe3's C bonded to 3 H and Al; its sort is unchecked against measurements", "r²SCAN": 0.13, "HSE06": 0.12, "PBEsol": 0.12}, {"member": "bare anatase TiO₂(101)", "note": "1s of C in AlMe3, bonded to 3 H and Al, and to Ti of the surface; counted from free AlMe3's C bonded to 3 H and Al; its sort is unchecked against measurements", "r²SCAN": -0.84, "HSE06": -0.78, "PBEsol": -0.87}, {"member": "bare monoclinic HfO₂(-111)", "note": "1s of C in AlMe3, bonded to 3 H and Al, and to Hf of the surface; counted from free AlMe3's C bonded to 3 H and Al; its sort is unchecked against measurements", "r²SCAN": -0.83, "HSE06": -0.82, "PBEsol": -0.84}], "agreement": {"margin": 0.1, "all methods": {"on_each_member's_sign": {"agree": 4, "disagree": 0}, "on_each_pair's_order": {"agree": 5, "disagree": 0, "too_close_to_tell": 1}}, "HSE06 against r²SCAN": {"on_each_member's_sign": {"agree": 4, "disagree": 0}, "on_each_pair's_order": {"agree": 5, "disagree": 0, "too_close_to_tell": 1}, "mean_difference": 0.0025, "mean_absolute_difference_as_percent_of_the_mean_size": 3.7, "mean_absolute_difference_in_changes_between_members_as_percent_of_their_mean_size": 6.4}, "PBEsol against r²SCAN": {"on_each_member's_sign": {"agree": 4, "disagree": 0}, "on_each_pair's_order": {"agree": 5, "disagree": 0, "too_close_to_tell": 1}, "mean_difference": -0.0125, "mean_absolute_difference_as_percent_of_the_mean_size": 1.4, "mean_absolute_difference_in_changes_between_members_as_percent_of_their_mean_size": 1.6}}}, {"quantity": "shift from the substrate's own line, of a surface atom that the species has changed, in eV", "methods_and_checks": ["Plane-wave PAW DFT in VASP 6.6.1, as the difference of total energies with and without a core hole, corrected on a surface for the hole's periodic images. Each functional takes the same structure, which r²SCAN+rVV10 in our DFT code relaxed, mostly from a learned potential's proposal. Each element's binding energies are tied to one measured line, so the functionals' agreement on their size shows little, and it's their changes between members that test them. The runs have a frozen core, and on our test molecules r²SCAN's 2p shifts of Al, Si, P and S were on average 6 to 7% larger than all-electron PySCF's, by up to 0.6 eV, and some metals' were off by as large a share or more. A small shift whose initial- and final-state parts nearly cancel can be off by a larger one. A member with unlike atoms of an element gives the sort that its note names. Unless the quantity names an element, that atom can be of another element from one member to the next, as the one that binds comes first. Outside metals each face has its own zero, its vacuum level, so a change of binding energy between faces includes that of their potentials, and spectra wouldn't show it as it stands. Members can differ in their site and coverage, and their own records have the known errors."], "members": [{"member": "bare MgO(100)", "note": "2p3/2 of surface Mg bonded to 5 O, and to C of the species; its sort is unchecked against measurements", "r²SCAN": 0.68, "HSE06": 0.71, "PBEsol": 0.65}, {"member": "bare α-Al₂O₃(0001)", "note": "1s of surface O bonded to 3 Al, and to Al of the species; its sort is unchecked against measurements", "r²SCAN": 0.91, "HSE06": 0.92, "PBEsol": 0.88}, {"member": "bare anatase TiO₂(101)", "note": "2p3/2 of surface Ti bonded to 5 O, and to C of the species; its own record has a doubt; its sort is unchecked against measurements. Its energy was slow to settle, probably as electrons drifted into a level that the hole pulls down, so every functional's value may include some or all of that transfer.", "PBEsol": -0.1}, {"member": "bare monoclinic HfO₂(-111)", "note": "4f7/2 of surface Hf bonded to 6 O, and to C of the species; its sort is unchecked against measurements", "r²SCAN": 0.03, "HSE06": 0.04, "PBEsol": 0.01}]}]}